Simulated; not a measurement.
{"formula": "MnPO4", "space_group": "P-1", "property": "electric field gradients and quadrupole couplings", "method": {"name": "r²SCAN+U (U = 1.7 eV on Mn)", "program": "dft", "known_error": "In our tests on 74 crystals, none a known magnet or with a U, 83 quadrupole couplings lay typically 10% from the measured ones, but small ones can be far off, and in four salts with nearly degenerate d orbitals Fe's Mössbauer splittings were mostly 1.6 to 3 times too large."}, "notes": ["The gradients are for atoms at rest. Vzz is the tensor's principal value of largest size. A coupling is the size of eQVzz/h, for the isotope's tabulated quadrupole moment Q (Stone, IAEA, INDC(NDS)-0833, 2021). A site's number counts its element's sites in the structure's order.", "The gradients are those of the magnetic state, whose order, uneven filling of the orbitals or slight distortion can give a site a gradient or an asymmetry that the structure's symmetry forbids. Where it makes a site's atoms differ, the largest is given. An NQR line leaves out the hyperfine field of that order, which would split it.", "The remaining notes are on the crystal's structure and ground state.", "In our tests on oxides, the gap in r²SCAN with a U missed measured ones by 0.5 eV on average, and was about as often too wide as too narrow.", "r²SCAN+U can choose the wrong magnetic order, or give one to a crystal that really has none."], "caution": "Some of these results are doubtful; see the notes after them.", "values": {"sites": {"Mn": {"Vzz_1e21_V_per_m2": -4.76, "asymmetry": 0.73, "Vzz_axis": "towards a neighbouring O", "isotope": "55Mn", "quadrupole_coupling_size_MHz": 38.0, "highest_NQR_line_MHz": 10.5}, "P": {"Vzz_1e21_V_per_m2": 2.92, "asymmetry": 0.69}, "O1": {"Vzz_1e21_V_per_m2": -9.33, "asymmetry": 0.99, "isotope": "17O", "quadrupole_coupling_size_MHz": 5.78, "highest_NQR_line_MHz": 1.53}, "O2": {"Vzz_1e21_V_per_m2": 9.35, "asymmetry": 0.13, "isotope": "17O", "quadrupole_coupling_size_MHz": 5.79, "highest_NQR_line_MHz": 1.73}, "O3": {"Vzz_1e21_V_per_m2": 10.5, "asymmetry": 0.43, "isotope": "17O", "quadrupole_coupling_size_MHz": 6.51, "highest_NQR_line_MHz": 1.89}, "O4": {"Vzz_1e21_V_per_m2": 9.96, "asymmetry": 0.71, "isotope": "17O", "quadrupole_coupling_size_MHz": 6.17, "highest_NQR_line_MHz": 1.71}}}, "structure": {"cell": {"a": 5.018, "b": 5.111, "c": 6.147, "alpha": 79.04, "beta": 88.83, "gamma": 73.01}, "sites": [["Mn", "2i", 0.133, 0.2671, 0.2028], ["P", "2i", 0.2895, 0.1432, 0.715], ["O", "2i", 0.1225, 0.3483, 0.8686], ["O", "2i", 0.1963, 0.8851, 0.7489], ["O", "2i", 0.2468, 0.3115, 0.4784], ["O", "2i", 0.4005, 0.9249, 0.2124]], "relaxed_in": "r²SCAN+U (U = 1.7 eV on Mn)", "starting_structure": "a calculated one from the Alexandria database"}, "ground_state": {"method": "r²SCAN+U", "program": "dft", "energy_above_hull_meV_per_atom": 40, "magnetic_order": "antiferromagnetic"}, "notes_on_the_results": {"notes": ["By Löwdin's projections, Mn's d orbitals hold 4.96 electrons, and dxy + dx²−y² − (dxz + dyz)/2 − dz² is −0.40, with z along the axis of Vzz. These counts move charge from anions to cations, so they compare only between sites with like neighbours, and to about 0.03 electron. A positive imbalance makes Vzz more positive, but uneven p orbitals, which aren't counted, often outweigh it.", "Where the asymmetry is near 1, Vzz's sign and axis say little.", "The remaining notes are on the crystal's structure and ground state.", "The crystal lies 40 meV per atom above another structure of this formula, one built by analogy with a form of MnAsO₄, in space group P2_1/c.", "The electrons with a U may settle in several states, and this is the lowest that a search found in this cell."]}, "run_times": {"this_property": ["r²SCAN+U single point with electric field gradients (12 atoms, 252 k-points, spin-polarised): 34 s on 16 vCPUs (AMD EPYC).", "r²SCAN+U single point (12 atoms, 252 k-points, spin-polarised): 48 s on 16 vCPUs (AMD EPYC).", "Together these used 22 vCPU-minutes."]}}